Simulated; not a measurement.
{"formula": "Ti2Ru3As2", "space_group": "R3m", "property": "relaxed structure and formation energy", "method": {"name": "r²SCAN", "program": "dft", "known_error": "On compounds other than oxides and halides in our tests, it missed measured formation enthalpies by 0.06 eV per atom and volumes by 1.6% on average. Its competing phases and elements may have used one too. Put on one zero, their energies agreed within 0.13 meV per atom in nine of ten, but about one magnetic run in fifty ended in another state."}, "notes": ["A learned potential took the relaxation's first steps, and DFT finished it. No distortion of lower symmetry was looked for, except any that an order of spins or orbitals brings, so the crystal may be unstable against one.", "The hull is built from a list of measured and predicted phases of these elements, in the same method. Most of those were relaxed by a learned potential and then loosely by DFT, which in a few left the potential's cell as it was.", "In our tests the cohesive energies of 22 transition metals missed by 0.4 eV per atom on average, and a compound carries its elements' errors in proportion.", "A label such as Ti1 counts that element's sites, in the structure's order.", "Our list of phases has no other structure of this formula, so none was compared."], "caution": "Some of these results are doubtful; see the notes after them.", "structure": {"cell": {"a": 4.211, "c": 20.565}, "sites": [["Ti", "3a", 0, 0, 0], ["Ti", "3a", 0, 0, 0.4889], ["Ru", "3a", 0, 0, 0.1227], ["Ru", "3a", 0, 0, 0.6173], ["Ru", "3a", 0, 0, 0.8719], ["As", "3a", 0, 0, 0.2523], ["As", "3a", 0, 0, 0.7403]], "relaxed_in": "r²SCAN", "before_relaxation": {"source": "a calculated one from the Open Quantum Materials Database", "space_group": "R3m", "cell": {"a": 4.228, "c": 20.642}, "sites": [["Ti", "3a", 0, 0, 0], ["Ti", "3a", 0, 0, 0.4879], ["Ru", "3a", 0, 0, 0.1219], ["Ru", "3a", 0, 0, 0.617], ["Ru", "3a", 0, 0, 0.8713], ["As", "3a", 0, 0, 0.2519], ["As", "3a", 0, 0, 0.7394]]}}, "values": {"formation_energy_eV_per_atom": -0.679, "energy_above_hull_meV_per_atom": 29, "cohesive_energy_eV_per_atom": 5.54, "band_gap_eV": 0.58, "gap_is_direct": true, "least_direct_gap_eV": 0.58, "density_g_per_cm3": 8.66, "volume_Å3_per_atom": 15.04, "magnetic_order": "none", "dimensions_of_bonding": 3, "is_polar": true, "nearest_neighbours_Å": {"Ru–As": 2.52, "Ti–Ru": 2.52}, "neighbours": {"Ti1": "5 Ru (1 at 2.52 and 4 at 2.63 Å) and 6 As (3 at 2.86 and 3 at 2.95 Å)", "Ti2": "7 Ru (3 at 2.52 and 4 at 2.64 Å) and 3 As at 2.96 Å [3 more As at 3.14 Å]", "Ru1": "4 Ti at 2.52 Å, 4 As (3 at 2.63 and 1 at 2.67 Å) and 3 Ru at 2.97 Å [RuAs₄ tetrahedron, angles 106 to 113°]", "Ru2": "4 As (3 at 2.52 and 1 at 2.53 Å), 4 Ti (3 at 2.63 and 1 at 2.64 Å) and 3 Ru at 2.92 Å [RuAs₄ tetrahedron, angles 105 to 114°]", "Ru3": "4 As (3 at 2.62 and 1 at 2.71 Å), 4 Ti (1 at 2.63 and 3 at 2.64 Å) and 6 Ru (3 at 2.92 and 3 at 2.97 Å) [RuAs₄ tetrahedron]", "As1": "7 Ru (3 at 2.52, 3 at 2.62 and 1 at 2.67 Å) and 3 Ti at 2.95 Å", "As2": "5 Ru (1 at 2.53, 3 at 2.63 and 1 at 2.71 Å) and 6 Ti (3 at 2.86 and 3 at 2.96 Å)"}, "lowest_mixture_of_other_formulas": [{"formula": "Ti5Ru6As6", "space_group": "Cm", "share_of_atoms": 0.809, "formation_energy_eV_per_atom": -0.776, "structure_is_from": "our own calculations"}, {"formula": "TiRu", "space_group": "Pm-3m", "share_of_atoms": 0.095, "formation_energy_eV_per_atom": -0.839, "structure_is_from": "the Materials Project"}, {"formula": "Ru", "share_of_atoms": 0.095}], "energy_above_that_mixture_meV_per_atom": 29}, "notes_on_the_results": {"notes": ["With a gap as narrow as this crystal's, r²SCAN can put the wrong valley lowest, as it does in Ge.", "Through its 6 As, Ti1 shares faces with 5 Ru, edges with 9 Ti, and corners with 3 Ti (Ti–As–Ti 177°) and 21 Ru. Through its 3 As, Ti2 shares edges with 3 Ti and 3 Ru, and corners with 9 Ti (Ti–As–Ti 91 to 177°) and 9 Ru. Through its 4 As, Ru1 shares a face with 1 Ti, edges with 3 Ti and 3 Ru, and corners with 12 Ti and 12 Ru (Ru–As–Ru 105 to 113°). Through its 4 As, Ru2 shares faces with 3 Ti, edges with 3 Ru, and corners with 6 Ti and 16 Ru (Ru–As–Ru 105 to 180°). Through its 4 As, Ru3 shares a face with 1 Ti, edges with 6 Ru, and corners with 12 Ti and 10 Ru (Ru–As–Ru 107 to 180°).", "The formation energy is relative to ω-Ti (lower in r²SCAN than its usual form), hcp Ru and black As (not its usual form).", "No moments survive from a start with parallel spins.", "The band gap is direct, at Γ. The conduction bands are as low at the zone-boundary point k = (0, 0.5, 1), to within 0.01 eV. Here k is in the reciprocal axes of the conventional cell.", "At its size, the gap in r²SCAN is typically 20 to 40% too narrow, by our tests, and can be under half the real one."]}, "run_times": {"relaxation_and_ground_state": ["The learned potential PET-MAD, first guess at the structure, which DFT may not use (7 atoms): 10 s on 4 vCPUs (AMD EPYC).", "r²SCAN single point, 2 runs (7 atoms): 10 s (108 k-points, spin-polarised) and 13 s (392 k-points) on 4 vCPUs (AMD EPYC).", "r²SCAN relaxation (7 atoms, 196 k-points, 7 steps): 20 s on 4 vCPUs (AMD EPYC).", "r²SCAN single point with band energies, 3 runs (7 atoms, 242 k-points): from 10 s (bands at 19 k-points) to 27 s (bands at 150 k-points) on 4 vCPUs (AMD EPYC), summing to 48 s.", "Together these used 6.7 vCPU-minutes."]}}